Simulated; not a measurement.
{"material": "amorphous SiO₂/largely crystalline HfO₂ with an oxide layer of 75% Al and 25% Li", "family": "dipole layers between amorphous silica and largely crystalline hafnia", "design": {"dopant": "Al", "codopant": "Li", "share": 25}, "added_cations_1e14_per_cm2": {"Al": 5.44, "Li": 1.81}, "method": "Learned potentials made this structure. NEP89 quenched the two films, and PET-MAD relaxed them, and then, with every mass set to 25 u, melted the middle of the stack at 5000 K, held it at 3200 K for 4.5 ps, cooled it to 1400 K in 9 ps and then to 100 K, and relaxed it. r²SCAN at 500 eV (PAW, Γ point, dipole correction) then relaxed it for up to 12 steps, towards 0.12 eV/Å. Atoms tagged 0 stayed where the potentials put them, and those tagged 2 moved as one body. The undoped stacks' and crystalline oxides' values were calculated beforehand in the DFT code, with the same PAW files. A threshold shift is the vacuum step of a blank, which is the same stack with a layer of HfO₂, less this stack's.", "check_against_measurements": "This method missed its check: for six elements, differences between mean shifts were 0.32 V off, where 0.25 was allowed and predicting no change gives 0.44. That supports a large change's direction, and not its size. The other quantities are unchecked. Measured with Al alone, in other stacks: +40 mV for each 10¹⁴/cm² (Suarez-Segovia et al., IEEE Electron Device Letters), and +0.12 V for 0.56 nm of its oxide (Zheng et al., IEEE Transactions on Electron Devices, 2022). No measured shift was compared for Li.", "limits": "There is no silicon channel, gate metal or fixed charge, and the layer was put at the interface by hand. The potentials have no explicit long-range electrostatics. PET-MAD's energies favour large dipoles more than r²SCAN's do, so it probably exaggerates differences between layers. The slab's free faces can set its gap. The melt's height is fixed by an assumed volume for each oxide, which the added thickness mostly repeats.", "note": "This is one small glass. Its step scatters from glass to glass by 0.6 to 1.2 V, depending on the layer, so only the mean of many is a prediction. A state's shares are as the DFT code divides it among the atoms, and another division would give other shares.", "zero_of_the_shifts": "The blank only adds HfO₂ to HfO₂, which should shift nothing, yet its vacuum step lies 0.26 ± 0.05 V from that of the stack with no layer, for an unknown cause. So the zero of these shifts is unsure by about that much, and those from the blank were mostly more negative than the measured ones.", "threshold_shift_of_all_cells_V": {"mean": -0.305, "standard_error": 0.081, "cells": 128, "mean_from_the_stack_with_no_layer": -0.041}, "r2SCAN": {"vacuum_step_hafnia_less_silica_eV": -0.041, "slab_gap_eV": 3.711, "highest_filled_state_shares": {"Si": 0.0, "O": 0.95, "Hf": 0.05, "Al": 0.0, "Li": 0.0}, "lowest_empty_state_shares": {"Si": 0.0, "O": 0.46, "Hf": 0.54, "Al": 0.0, "Li": 0.0}, "threshold_shift_V": -1.467, "largest_force_left_eV_per_angstrom": 0.103, "dopants": {"Al": {"effective_coordination_number": 4.18, "oxygen_bond_angstrom": 1.787, "share_of_its_oxygens_on_Si": 0.63, "share_of_its_oxygens_on_Hf": 0.37}, "Li": {"effective_coordination_number": 3.36, "oxygen_bond_angstrom": 2.01, "share_of_its_oxygens_on_Si": 0.5, "share_of_its_oxygens_on_Hf": 0.62}}, "Si_O_Si_bridges": 40, "oxygens_on_one_Si": 16, "O_O_bonds": 0}, "structure_from_the_learned_potentials": {"cell_angstrom": [10.5, 10.5, 29.0], "elements": "Si O O O O O O Si O Si O O Si O Si Si O O O O O O O Si O Si Si Si O Si O O Si O Si O O O Si Si O O O O O O Si Si O O O O O O Si Si O O O O O Si Si O O O O Si O Si O Si O Hf Hf O Hf Hf Hf O O Hf Hf O O Hf Hf O Hf O O O O O O O Hf O Hf Hf O O O Hf O O O O O O Hf O O Hf O O O Hf O O O Hf O O O Hf O Hf O O O O O O O Hf Hf O Hf Hf O O O O Al O Al O Al O O Li O Li O O Al O O O Al Al", "tags": "000101010101000101100110101010011100000101101001111000110010110010111110122221212221221211212122211112212211221111111222222112211121212112212111111111111111111111", "positions_angstrom": [[4.192, 7.309, 6.619], [10.113, 2.678, 7.295], [5.676, 0.878, 5.497], [3.241, 7.913, 15.052], [7.445, 2.252, 7.002], [2.136, 10.292, 15.39], [2.158, 2.069, 6.773], [5.602, 7.72, 12.202], [2.629, 6.923, 6.391], [2.799, 5.357, 16.422], [1.363, 6.406, 8.72], [2.314, 7.19, 10.993], [7.486, 5.762, 8.953], [6.693, 7.176, 8.84], [5.198, 10.013, 6.316], [8.506, 0.324, 10.158], [8.448, 8.192, 6.752], [7.909, 5.145, 10.381], [0.601, 8.737, 9.835], [10.499, 6.681, 6.352], [5.989, 3.708, 5.629], [2.49, 4.683, 11.161], [2.086, 10.263, 11.287], [3.377, 1.341, 7.569], [4.062, 1.533, 11.378], [1.363, 6.176, 7.092], [4.382, 2.204, 12.836], [5.959, 2.256, 6.379], [7.865, 9.912, 19.871], [1.162, 3.162, 7.455], [6.44, 9.789, 7.337], [6.994, 0.389, 13.793], [0.611, 9.613, 11.205], [9.904, 0.2, 11.027], [8.837, 1.728, 7.6], [5.156, 6.067, 6.26], [8.263, 9.516, 9.155], [6.666, 4.734, 7.999], [5.213, 7.354, 9.457], [0.976, 7.193, 10.057], [4.788, 8.552, 5.713], [10.341, 4.044, 10.849], [4.58, 5.976, 10.114], [4.737, 2.256, 7.479], [7.382, 0.7, 11.255], [1.644, 3.34, 9.011], [6.424, 5.077, 6.405], [7.226, 1.528, 12.682], [4.157, 3.917, 19.786], [2.109, 6.356, 17.507], [9.01, 5.282, 12.757], [8.926, 6.031, 8.27], [8.643, 1.626, 9.207], [3.774, 10.405, 6.985], [3.4, 6.022, 11.241], [9.33, 5.276, 11.165], [4.245, 7.67, 8.216], [7.83, 5.786, 5.904], [5.241, 8.36, 10.744], [1.404, 4.589, 6.768], [1.578, 2.203, 11.243], [2.684, 1.12, 10.675], [8.938, 6.659, 6.759], [8.978, 0.225, 6.987], [4.308, 6.537, 12.583], [2.813, 1.052, 9.066], [10.18, 6.578, 10.787], [1.376, 3.649, 10.56], [10.078, 2.904, 16.874], [2.287, 8.783, 15.968], [7.018, 7.032, 12.252], [8.029, 9.513, 7.545], [8.511, 2.457, 12.953], [9.586, 1.494, 23.076], [4.338, 9.328, 21.975], [0.84, 7.888, 23.5], [6.087, 1.492, 23.077], [0.444, 1.422, 15.911], [9.586, 6.744, 23.075], [5.819, 1.248, 18.701], [2.588, 8.211, 21.683], [7.836, 9.33, 21.979], [2.588, 6.74, 23.072], [3.904, 6.701, 19.515], [0.834, 5.448, 23.442], [0.837, 4.077, 21.974], [6.334, 4.96, 16.087], [7.832, 5.45, 23.449], [7.303, 1.39, 19.956], [0.951, 9.449, 19.885], [7.838, 2.642, 23.502], [7.74, 7.046, 20.101], [6.088, 2.963, 21.687], [1.153, 6.74, 19.815], [7.838, 7.892, 23.503], [4.336, 7.889, 23.501], [7.836, 4.08, 21.977], [0.853, 3.938, 19.756], [9.656, 3.43, 18.73], [4.851, 9.973, 18.014], [3.022, 4.115, 17.496], [2.587, 2.96, 21.682], [4.335, 2.639, 23.501], [2.485, 8.209, 19.321], [7.832, 0.201, 23.451], [9.575, 0.241, 21.492], [8.721, 7.704, 14.443], [4.091, 9.4, 19.812], [0.84, 2.639, 23.5], [2.583, 0.236, 21.49], [9.575, 6.703, 19.592], [3.594, 1.237, 17.462], [7.855, 3.442, 19.857], [5.989, 6.83, 19.31], [4.274, 0.997, 13.962], [0.368, 8.794, 12.558], [0.278, 3.188, 13.962], [0.838, 9.327, 21.974], [9.586, 8.215, 21.687], [6.082, 0.24, 21.491], [0.834, 0.198, 23.444], [4.337, 4.078, 21.974], [2.584, 5.486, 21.49], [5.94, 8.36, 18.073], [4.95, 10.229, 15.95], [6.087, 6.741, 23.076], [6.081, 5.489, 21.489], [2.496, 5.153, 19.323], [9.633, 8.159, 18.257], [9.467, 5.349, 18.201], [4.338, 0.198, 23.447], [2.272, 2.258, 15.442], [6.088, 8.214, 21.688], [6.363, 5.476, 17.941], [9.575, 5.49, 21.49], [4.558, 2.837, 18.075], [9.771, 10.012, 18.958], [9.587, 2.965, 21.687], [2.587, 1.491, 23.074], [10.145, 8.957, 14.371], [4.337, 5.447, 23.446], [8.047, 4.739, 14.934], [8.99, 1.449, 18.893], [9.974, 0.428, 14.471], [1.974, 3.557, 14.304], [0.79, 8.164, 15.807], [9.139, 3.831, 13.857], [0.173, 0.133, 17.32], [3.476, 0.941, 15.654], [3.406, 3.386, 13.281], [2.942, 8.963, 17.48], [10.234, 1.614, 12.827], [5.955, 2.573, 12.698], [0.071, 6.81, 16.956], [4.297, 5.669, 15.81], [1.889, 5.072, 15.146], [7.801, 6.391, 13.768], [6.226, 6.466, 14.666], [5.573, 3.195, 16.436], [5.242, 8.648, 13.482], [4.539, 6.965, 14.513], [5.516, 10.199, 14.302]]}, "structure_after_r2SCAN": {"cell_angstrom": [10.5, 10.5, 29.0], "elements": "Si O O O O O O Si O Si O O Si O Si Si O O O O O O O Si O Si Si Si O Si O O Si O Si O O O Si Si O O O O O O Si Si O O O O O O Si Si O O O O O Si Si O O O O Si O Si O Si O Hf Hf O Hf Hf Hf O O Hf Hf O O Hf Hf O Hf O O O O O O O Hf O Hf Hf O O O Hf O O O O O O Hf O O Hf O O O Hf O O O Hf O O O Hf O Hf O O O O O O O Hf Hf O Hf Hf O O O O Al O Al O Al O O Li O Li O O Al O O O Al Al", "tags": "000101010101000101100110101010011100000101101001111000110010110010111110122221212221221211212122211112212211221111111222222112211121212112212111111111111111111111", "positions_angstrom": [[4.192, 7.309, 6.619], [10.113, 2.678, 7.295], [5.676, 0.878, 5.497], [3.197, 7.561, 14.996], [7.445, 2.252, 7.002], [2.069, 9.915, 15.368], [2.158, 2.069, 6.773], [5.597, 7.539, 12.21], [2.629, 6.923, 6.391], [2.823, 5.01, 16.46], [1.363, 6.406, 8.72], [2.305, 7.106, 10.999], [7.486, 5.762, 8.953], [6.693, 7.176, 8.84], [5.198, 10.013, 6.316], [8.475, 0.319, 10.158], [8.448, 8.192, 6.752], [7.91, 5.086, 10.35], [0.513, 8.645, 9.853], [10.499, 6.681, 6.352], [5.989, 3.708, 5.629], [2.494, 4.585, 11.16], [2.019, 10.164, 11.237], [3.377, 1.341, 7.569], [4.027, 1.346, 11.414], [1.363, 6.176, 7.092], [4.305, 1.985, 12.894], [5.959, 2.256, 6.379], [7.893, 9.366, 19.836], [1.162, 3.162, 7.455], [6.44, 9.789, 7.337], [6.921, 0.169, 13.722], [0.537, 9.53, 11.215], [9.842, 0.137, 11.062], [8.837, 1.728, 7.6], [5.156, 6.067, 6.26], [8.263, 9.516, 9.155], [6.666, 4.734, 7.999], [5.213, 7.354, 9.457], [0.951, 7.121, 10.089], [4.788, 8.552, 5.713], [10.318, 3.928, 10.834], [4.56, 5.945, 10.05], [4.737, 2.256, 7.479], [7.293, 0.648, 11.2], [1.644, 3.34, 9.011], [6.424, 5.077, 6.405], [7.136, 1.368, 12.682], [4.191, 3.354, 19.768], [2.179, 6.002, 17.582], [8.971, 5.084, 12.75], [8.926, 6.031, 8.27], [8.643, 1.626, 9.207], [3.774, 10.405, 6.985], [3.392, 5.926, 11.195], [9.315, 5.156, 11.168], [4.245, 7.67, 8.216], [7.83, 5.786, 5.904], [5.241, 8.282, 10.79], [1.404, 4.589, 6.768], [1.565, 2.114, 11.217], [2.65, 1.023, 10.672], [8.938, 6.659, 6.759], [8.978, 0.225, 6.987], [4.315, 6.344, 12.539], [2.813, 1.052, 9.066], [10.191, 6.454, 10.831], [1.362, 3.565, 10.568], [10.012, 2.445, 16.921], [2.245, 8.398, 15.94], [7.008, 6.848, 12.234], [8.029, 9.513, 7.545], [8.426, 2.274, 12.961], [9.636, 0.899, 23.051], [4.388, 8.733, 21.95], [0.89, 7.294, 23.475], [6.137, 0.898, 23.052], [0.379, 1.008, 15.957], [9.636, 6.149, 23.05], [5.856, 0.759, 18.629], [2.638, 7.616, 21.658], [7.886, 8.736, 21.953], [2.638, 6.146, 23.047], [3.96, 6.17, 19.535], [0.884, 4.853, 23.417], [0.887, 3.482, 21.949], [6.302, 4.624, 16.062], [7.882, 4.855, 23.424], [7.305, 0.834, 19.942], [1.001, 8.896, 19.849], [7.888, 2.048, 23.477], [7.76, 6.517, 20.076], [6.138, 2.368, 21.662], [1.192, 6.188, 19.852], [7.888, 7.297, 23.478], [4.387, 7.294, 23.476], [7.886, 3.485, 21.952], [0.922, 3.375, 19.745], [9.668, 2.918, 18.801], [4.815, 9.527, 17.975], [3.108, 3.737, 17.472], [2.637, 2.366, 21.656], [4.385, 2.045, 23.476], [2.508, 7.644, 19.251], [7.882, -0.394, 23.426], [9.625, -0.354, 21.466], [8.694, 7.477, 14.396], [4.145, 8.828, 19.762], [0.89, 2.044, 23.475], [2.633, -0.358, 21.465], [9.614, 6.187, 19.612], [3.559, 0.872, 17.451], [7.856, 2.896, 19.849], [6.004, 6.479, 19.27], [4.211, 0.74, 13.977], [0.325, 8.68, 12.549], [0.212, 2.943, 13.939], [0.888, 8.732, 21.949], [9.636, 7.62, 21.662], [6.132, -0.355, 21.466], [0.884, -0.397, 23.419], [4.387, 3.483, 21.949], [2.634, 4.891, 21.464], [5.954, 7.946, 17.942], [4.883, 9.884, 15.917], [6.138, 6.146, 23.051], [6.131, 4.894, 21.464], [2.546, 4.624, 19.35], [9.682, 7.632, 18.263], [9.486, 4.824, 18.245], [4.388, -0.397, 23.421], [2.176, 1.891, 15.452], [6.138, 7.619, 21.662], [6.313, 5.072, 17.927], [9.625, 4.895, 21.465], [4.633, 2.406, 18.027], [9.808, 9.492, 18.962], [9.637, 2.37, 21.662], [2.637, 0.896, 23.049], [10.142, 8.685, 14.397], [4.387, 4.852, 23.42], [8.046, 4.513, 14.944], [9.033, 0.924, 18.938], [9.872, 0.145, 14.477], [1.88, 3.246, 14.379], [0.766, 7.746, 15.767], [9.108, 3.624, 13.849], [0.092, -0.39, 17.251], [3.401, 0.588, 15.656], [3.304, 3.139, 13.34], [2.911, 8.57, 17.443], [10.08, 1.347, 12.93], [5.866, 2.404, 12.769], [0.015, 6.389, 16.924], [4.281, 5.336, 15.771], [1.812, 4.734, 15.264], [7.757, 6.16, 13.756], [6.198, 6.164, 14.633], [5.605, 2.824, 16.357], [5.228, 8.405, 13.514], [4.526, 6.657, 14.494], [5.477, 9.96, 14.294]]}, "run_times": ["melt and quench of 2 cells with the learned potential PET-MAD, 64 runs (162 atoms): 2,732 to 5,122 s each on 4 vCPUs (AMD EPYC, Intel Xeon).", "r²SCAN relaxation, 128 runs (162 atoms): 128 to 1,038 s each on 16 vCPUs (AMD EPYC, Intel Xeon).", "HSE06 single point, 4 runs (162 atoms): 562 to 957 s each on 16 vCPUs (AMD EPYC, Intel Xeon)."]}